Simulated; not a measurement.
{"formula": "MnSeO4", "space_group": "Pnma", "property": "Raman spectrum", "method": {"name": "harmonic modes at Γ, from force constants by displacements in r²SCAN+U, and Raman tensors by perturbation theory in PBEsol, with Placzek's formula for a powder's areas at 532 nm and 300 K, off resonance", "program": "The DFT code, with our own scripts for the modes, their symmetries and their areas", "known_error": "In our tests on 11 magnets with a gap, ten of them with a U, half of 62 measured Raman lines were met within 1.2%, and nine in ten within 3.8%."}, "notes": ["Strongest means of largest area. Widths aren't calculated, and a narrow line may stand taller.", "At third order the DFT code takes a magnet only in a GGA without a U, whose gap is usually far too narrow, and the response may then be several times too large. So the lines' areas, the permittivity and any longitudinal frequency are unsettled, and nothing that rests on them counts as a value.", "Only a few kinds of bond are examined in naming a mode's motion, so it may also stretch others.", "Scattering by magnons is left out.", "The remaining notes are on the crystal's structure and ground state.", "In our tests on oxides of divalent Mn or Ni, the gap in r²SCAN with a U was mostly too narrow, by up to 1.8 eV.", "r²SCAN+U can choose the wrong magnetic order, or give one to a crystal that really has none."], "caution": "Some of these results are doubtful; see the notes after them.", "values": {"lines_allowed_by_symmetry": 30, "strongest_line_cm-1": null, "strongest_line_percent_of_area": null, "strongest_line_efficiency_1e-9_per_cm_per_sr": null, "total_efficiency_1e-9_per_cm_per_sr": null, "lines": [{"frequency_cm-1": 83, "symmetry": "B3g", "area_percent_of_strongest": null, "kinetic_energy_and_motion": "Se 55%, O 45%; shifts SeO₄ groups"}, {"frequency_cm-1": 107, "symmetry": "B1g", "area_percent_of_strongest": null, "kinetic_energy_and_motion": "Se 52%, O 48%; shifts SeO₄ groups"}, {"frequency_cm-1": 112, "symmetry": "Ag", "area_percent_of_strongest": null, "kinetic_energy_and_motion": "Se 51%, O 49%; shifts SeO₄ groups"}, {"frequency_cm-1": 136, "symmetry": "B2g", "area_percent_of_strongest": null, "kinetic_energy_and_motion": "O 66%, Se 34%; shifts SeO₄ groups"}, {"frequency_cm-1": 149, "symmetry": "B2g", "area_percent_of_strongest": null, "kinetic_energy_and_motion": "O 79%, Se 21%; turns SeO₄ groups"}, {"frequency_cm-1": 153, "symmetry": "Ag", "area_percent_of_strongest": null, "kinetic_energy_and_motion": "Se 56%, O 44%; shifts SeO₄ groups"}, {"frequency_cm-1": 190, "symmetry": "B2g", "area_percent_of_strongest": null, "kinetic_energy_and_motion": "Se 61%, O 39%; shifts SeO₄ groups"}, {"frequency_cm-1": 191, "symmetry": "Ag", "area_percent_of_strongest": null, "kinetic_energy_and_motion": "O 99%; turns SeO₄ groups"}, {"frequency_cm-1": 202, "symmetry": "B1g", "area_percent_of_strongest": null, "kinetic_energy_and_motion": "O 99%; turns SeO₄ groups"}, {"frequency_cm-1": 207, "symmetry": "B3g", "area_percent_of_strongest": null, "kinetic_energy_and_motion": "O 97%; turns SeO₄ groups"}, {"frequency_cm-1": 244, "symmetry": "B3g", "area_percent_of_strongest": null, "kinetic_energy_and_motion": "O 100%; turns SeO₄ groups"}, {"frequency_cm-1": 278, "symmetry": "B1g", "area_percent_of_strongest": null, "kinetic_energy_and_motion": "O 89%; turns SeO₄ groups"}, {"frequency_cm-1": 316, "symmetry": "Ag", "area_percent_of_strongest": null, "kinetic_energy_and_motion": "O 92%; bends SeO₄ groups"}, {"frequency_cm-1": 341, "symmetry": "B2g", "area_percent_of_strongest": null, "kinetic_energy_and_motion": "O 95%; bends SeO₄ groups"}, {"frequency_cm-1": 375, "symmetry": "B1g", "area_percent_of_strongest": null, "kinetic_energy_and_motion": "O 96%; bends SeO₄ groups"}, {"frequency_cm-1": 380, "symmetry": "Ag", "area_percent_of_strongest": null, "kinetic_energy_and_motion": "O 81%, Se 19%; bends SeO₄ groups"}, {"frequency_cm-1": 386, "symmetry": "B2g", "area_percent_of_strongest": null, "kinetic_energy_and_motion": "O 86%; bends SeO₄ groups"}, {"frequency_cm-1": 387, "symmetry": "Ag", "area_percent_of_strongest": null, "kinetic_energy_and_motion": "O 76%, Se 24%; bends SeO₄ groups"}, {"frequency_cm-1": 394, "symmetry": "B3g", "area_percent_of_strongest": null, "kinetic_energy_and_motion": "O 98%; bends SeO₄ groups"}, {"frequency_cm-1": 400, "symmetry": "B2g", "area_percent_of_strongest": null, "kinetic_energy_and_motion": "O 77%, Se 23%; bends SeO₄ groups"}, {"frequency_cm-1": 456, "symmetry": "B3g", "area_percent_of_strongest": null, "kinetic_energy_and_motion": "O 80%, Se 20%; bends SeO₄ groups"}, {"frequency_cm-1": 487, "symmetry": "B1g", "area_percent_of_strongest": null, "kinetic_energy_and_motion": "O 89%; bends SeO₄ groups"}, {"frequency_cm-1": 778, "symmetry": "Ag", "area_percent_of_strongest": null, "kinetic_energy_and_motion": "O 81%, Se 19%; stretches Se–O antisymmetrically"}, {"frequency_cm-1": 792, "symmetry": "B2g", "area_percent_of_strongest": null, "kinetic_energy_and_motion": "O 89%; stretches Se–O"}, {"frequency_cm-1": 804, "symmetry": "Ag", "area_percent_of_strongest": null, "kinetic_energy_and_motion": "O 87%; stretches Se–O"}, {"frequency_cm-1": 849, "symmetry": "B2g", "area_percent_of_strongest": null, "kinetic_energy_and_motion": "O 85%, Se 15%; stretches Se–O"}, {"frequency_cm-1": 866, "symmetry": "Ag", "area_percent_of_strongest": null, "kinetic_energy_and_motion": "O 92%; stretches Se–O"}, {"frequency_cm-1": 905, "symmetry": "B3g", "area_percent_of_strongest": null, "kinetic_energy_and_motion": "O 80%, Se 20%; stretches Se–O antisymmetrically"}, {"frequency_cm-1": 908, "symmetry": "B2g", "area_percent_of_strongest": null, "kinetic_energy_and_motion": "O 84%, Se 16%; stretches Se–O antisymmetrically"}, {"frequency_cm-1": 923, "symmetry": "B1g", "area_percent_of_strongest": null, "kinetic_energy_and_motion": "O 78%, Se 22%; stretches Se–O antisymmetrically"}], "optical_modes_by_where_symmetry_allows_them": {"Raman": "9Ag + 6B1g + 9B2g + 6B3g", "infrared": "11B1u + 8B2u + 11B3u", "neither Raman nor infrared": "9Au"}, "mean_electronic_permittivity_in_PBEsol": null}, "structure": {"cell": {"a": 9.292, "b": 7.007, "c": 4.998}, "sites": [["Mn", "4a", 0, 0, 0], ["Se", "4c", 0.181, 0.25, 0.4815], ["O", "4c", 0.1236, 0.25, 0.7954], ["O", "4c", 0.3603, 0.25, 0.4575], ["O", "8d", 0.1263, 0.0541, 0.3363]], "relaxed_in": "r²SCAN+U (U = 1.7 eV on Mn)", "starting_structure": "a measured one from the Crystallography Open Database"}, "ground_state": {"method": "r²SCAN+U", "program": "dft", "energy_above_hull_meV_per_atom": 61, "magnetic_order": "antiferromagnetic"}, "notes_on_the_results": {"notes": ["By the unsettled areas, the line of largest area, at 866 cm⁻¹ and of symmetry Ag, has an efficiency of 3619 × 10⁻⁹ per cm and steradian, and 28% of the area of all the lines. Together, they have 12882 × 10⁻⁹ per cm and steradian.", "The line at 804 cm⁻¹ is 93% as strong as the strongest, so a small error could make them change places.", "In the vibration at 866 cm⁻¹, with the largest move of an atom taken as 0.1 Å, the first-order changes of length include −0.01 to +0.11 Å for Se–O (1.63 to 1.67 Å long, and changing most at 1.63) and −0.07 to 0.00 Å for Mn–O (2.08 to 2.33 Å long, and changing most at 2.08).", "For the three strongest lines by the unsettled areas, the sites with at least 15% of the kinetic energy are: O3 (90%) in the Ag line at 866 cm⁻¹; O1 (80%) in the Ag line at 804 cm⁻¹; O2 (77%) and Se (19%) in the Ag line at 778 cm⁻¹. An element's sites are numbered in the structure's order.", "With a least direct gap of only 1.35 eV in PBEsol, the Raman strengths are rough, and in our test a gap of 1.2 eV gave ZnO the wrong strongest line. They grow fast as a gap narrows, so any error in the gap shows in them, and a laser of 2.33 eV that is near the real gap, or above it, gives other strengths, by resonance.", "A separate calculation of its harmonic spectrum, by frozen waves, found no imaginary mode at its own wavevectors."]}, "run_times": {"this_property": ["r²SCAN+U finite-difference Γ-point phonons with their ground state (24 atoms, 48 k-points, spin-polarised): 17 min on 16 vCPUs (AMD EPYC).", "PBEsol single point (24 atoms, 36 k-points, spin-polarised): 22 s on 4 vCPUs (AMD EPYC).", "PBEsol single point (24 atoms, 120 k-points, spin-polarised): 17 s on 16 vCPUs (AMD EPYC).", "PBEsol DFPT Raman tensors and χ⁽²⁾ with their ground state (24 atoms, 60 k-points, 96-point k-mesh for the field's response in a reduced basis, spin-polarised): 32 min on 16 vCPUs (AMD EPYC).", "PBEsol single point with band energies, 2 runs (24 atoms, 120 k-points, spin-polarised): 19 s (bands at 27 k-points) and 62 s (bands at 82 k-points) on 16 vCPUs.", "Together these used 13 vCPU-hours."]}}